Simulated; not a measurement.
{"formula": "C14H14CoN2O8", "space_group": "P-1", "property": "Bader charges", "method": {"name": "r²SCAN+rVV10, with Bader's analysis of the density", "program": "our DFT code", "known_error": "In our tests on over 100 crystals, our DFT code's and VASP's mean charges of an element differed by 0.01 e in the median, and by about 0.3 e at most, in perchlorates, where our DFT code's match a calculation with all the electrons."}, "notes": ["Sites are numbered by element in the order of the structure's list, and are given only where an element's atoms differ by 0.05 e or more.", "A Bader charge is not an oxidation state: in a salt it's usually smaller, and in an alloy it also counts how the atoms share the space.", "Our own script averages the atoms' charges, and gives any maximum of the density on a bond between two like atoms of a non-metal or metalloid to those atoms.", "The remaining notes are on the crystal's structure and ground state.", "Without a U, the gap in r²SCAN+rVV10 of a compound with moments on an open d shell can be several times too narrow.", "r²SCAN+rVV10 can choose the wrong magnetic order, or give one to a crystal that really has none."], "structure": {"cell": {"a": 5.237, "b": 6.962, "c": 9.707, "alpha": 88.4, "beta": 83.15, "gamma": 75.44}, "sites": [["N", "2i", 0.1347, 0.3206, 0.8308], ["H", "2i", 0.2468, 0.5357, 0.0933], ["H", "2i", 0.2788, 0.0094, 0.4349], ["H", "2i", 0.3565, 0.3908, 0.3224], ["H", "2i", 0.3803, 0.8152, 0.8454], ["H", "2i", 0.446, 0.3125, 0.5113], ["H", "2i", 0.5177, 0.1861, 0.7498], ["H", "2i", 0.4761, 0.197, 0.0152], ["Co", "1a", 0, 0, 0], ["C", "2i", 0.0316, 0.4681, 0.5699], ["C", "2i", 0.0552, 0.9374, 0.691], ["C", "2i", 0.0677, 0.0183, 0.4405], ["C", "2i", 0.1058, 0.5592, 0.1856], ["C", "2i", 0.1599, 0.4845, 0.3143], ["C", "2i", 0.2843, 0.3548, 0.5942], ["C", "2i", 0.3318, 0.2823, 0.7244], ["O", "2i", 0.1033, 0.0117, 0.1988], ["O", "2i", 0.1749, 0.2317, 0.9515], ["O", "2i", 0.3009, 0.8609, 0.6857], ["O", "2i", 0.3609, 0.7941, 0.9475]], "relaxed_in": "r²SCAN+rVV10", "starting_structure": "a measured one from the Crystallography Open Database"}, "values": {"mean_charges_e": {"N": -0.75, "H": 0.28, "Co": 1.46, "C": 0.36, "O": -1.12}, "charges_of_unlike_sites_e": {"H1": 0.17, "H2": 0.09, "H3": 0.13, "H4": 0.64, "H5": 0.12, "H6": 0.18, "H7": 0.64, "C1": 0.02, "C2": 1.71, "C3": -0.06, "C4": 0.44, "C5": 0.01, "C6": 0.01, "C7": 0.42, "O1": -1.26, "O2": -0.69, "O3": -1.27, "O4": -1.27}, "mean_basin_volumes_Å3": {"N": 9.8, "H": 4.0, "Co": 9.0, "C": 9.4, "O": 15.5}}, "ground_state": {"method": "r²SCAN+rVV10", "program": "our DFT code", "energy_above_hull_meV_per_atom": 268, "magnetic_order": "antiferromagnetic"}, "notes_on_the_results": {"notes": ["The remaining notes are on the crystal's structure and ground state.", "Its volume ends 6% smaller than in the measured structure from which it began. The calculation leaves out thermal and zero-point expansion."]}, "run_times": {"this_property": ["Our DFT code, r²SCAN+rVV10 single point with Bader charges (78 atoms, 72 k-points, spin-polarised): 2.6 min on 16 vCPUs (AMD EPYC)."]}}